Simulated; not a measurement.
{"formula": "Zr2Co2Ir2ZnAl", "space_group": "P-4m2", "property": "orbital make-up of the electronic states", "method": {"name": "r²SCAN, with Löwdin's projections of the states", "program": "our DFT code", "known_error": "In our tests on 61 crystals, our DFT code and VASP agreed within 0.05 eV on a centre and 1 point on a share nine times in ten, but another choice of orbitals often changes a share by 10 to 60% of itself, and typically moves a centre by 0.1 eV, or by 0.3 for an early metal's d and 0.7 for a metal's p."}, "notes": ["Our DFT code projects the states on free atoms' orbitals, made orthogonal by Löwdin's method, and our own script averages over energy, so counts and shares are approximate.", "A shell's centre is the mean energy of the middle 80% of its filled states, over all its element's atoms, and its marks are the means around their 10% and 90% points. Its count includes its share of the bonds, so a formally empty shell has one too.", "In our tests against measurement (in arXiv:1505.05245 and arXiv:2007.11150), r²SCAN put the d states of Zn and Cd 1.6 to 3.2 eV too high.", "Energies are from the Fermi level, and states are counted down to −12 eV, or −17 for Zr 4d, Zn 3d and Al 3p. A shell may have gaps between its marks, so its centre is a mean and needn't be a level. Weight in a distant band can pull a mark far out, and the centre too.", "Densities of states are of both spins, and are converged to about 5%, except beside narrow peaks and in dips. Those at the Fermi level are averaged over about 0.1 eV, so beside a steep edge they take in its tail.", "The rest of the states lies in shells that aren't named, such as most elements' outer s, or in no orbital, as between the atoms. Most metals' empty p shells aren't projected on, so their neighbours' counts and shares take in part of that weight.", "These states are calculated without spin–orbit coupling, which would split Ir 5d.", "The remaining notes are on the crystal's structure and ground state.", "r²SCAN puts the magnetic metals Cr, Fe and Co too low in energy beside many of their compounds, so one that has been made can seem unstable, most of all where that element is among its competing phases.", "r²SCAN can give a metal moments that are too large, or that the real one lacks, and can choose the wrong order."], "structure": {"cell": {"a": 4.392, "c": 6.231}, "sites": [["Zr", "1a", 0, 0, 0], ["Zr", "1c", 0.5, 0.5, 0.5], ["Co", "2g", 0, 0.5, 0.2513], ["Ir", "2g", 0, 0.5, 0.744], ["Zn", "1b", 0.5, 0.5, 0], ["Al", "1d", 0, 0, 0.5]], "relaxed_in": "r²SCAN", "starting_structure": "a calculated one from the Open Quantum Materials Database"}, "values": {"filled_shells": {"Zr 4d": {"electrons_per_atom": 3.2, "centre_eV": -2.83, "lower_mark_eV": -5.5, "upper_mark_eV": -0.7}, "Co 3d": {"electrons_per_atom": 7.9, "centre_eV": -1.82, "lower_mark_eV": -3.5, "upper_mark_eV": -0.7}, "Ir 5d": {"electrons_per_atom": 8.1, "centre_eV": -2.99, "lower_mark_eV": -4.8, "upper_mark_eV": -1.3}, "Zn 3d": {"electrons_per_atom": 10.0, "centre_eV": -6.92, "lower_mark_eV": -7.0, "upper_mark_eV": -6.4}, "Al 3p": {"electrons_per_atom": 2.4, "centre_eV": -3.46, "lower_mark_eV": -5.7, "upper_mark_eV": -0.6}}, "states_at_the_fermi_level_per_eV_per_atom": 0.29, "mean_states_per_eV_per_atom_in_ranges_from_the_fermi_level": {"−1.5 to 0 eV": 1.01, "−0.3 to 0 eV": 0.4, "0 to 0.3 eV": 0.25, "0 to 1.5 eV": 0.3}, "shares_at_the_fermi_level_percent": {"Zr 4d": 27, "Co 3d": 23, "Ir 5d": 18, "Al 3p": 10, "the rest": 22}, "states_at_the_fermi_level_per_eV_per_atom_of_its_element": {"Zr 4d": 0.32, "Co 3d": 0.27, "Ir 5d": 0.21, "Zn 3d": 0.009, "Al 3p": 0.24}}, "ground_state": {"method": "r²SCAN", "program": "our DFT code", "energy_above_hull_meV_per_atom": 53, "magnetic_order": "antiferromagnetic"}, "notes_on_the_results": {"notes": ["Within 1.5 eV of the Fermi level the density of states, per eV and atom and averaged over about 0.1 eV, is highest (1.60) at −1.15 eV. Within 1.5 eV of the Fermi level it is lowest (0.18) at +1.30 eV."]}, "run_times": {"this_property": ["Our DFT code, r²SCAN single point with density of states (16 atoms, 6×6×6 k-mesh, 11×11×11 k-mesh for the density of states, spin-polarised): 3.2 min on 16 vCPUs (Intel Xeon)."]}}